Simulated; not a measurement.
{"formula": "Rb2AgFeCl6", "space_group": "Fm-3m", "property": "electric field gradients and quadrupole couplings", "method": {"name": "r²SCAN+U+rVV10 (U = 2.5 eV on Fe)", "program": "dft", "known_error": "In our tests on 74 crystals, none a known magnet or with a U, 83 quadrupole couplings lay typically 10% from the measured ones, but small ones can be far off, and in four salts with nearly degenerate d orbitals Fe's Mössbauer splittings were mostly 1.6 to 3 times too large."}, "notes": ["The gradients are for atoms at rest. Vzz is the tensor's principal value of largest size. A coupling is the size of eQVzz/h, for the isotope's tabulated quadrupole moment Q (Stone, IAEA, INDC(NDS)-0833, 2021).", "The remaining notes are on the crystal's structure and ground state.", "In our tests on five chlorides and bromides, the gap in r²SCAN with a U was up to 1.5 eV too narrow.", "r²SCAN+U+rVV10 can choose the wrong magnetic order, or give one to a crystal that really has none."], "caution": "The crystal's structure or ground state is in some doubt; see the notes after the results.", "structure": {"cell": {"a": 10.073}, "sites": [["Rb", "8c", 0.25, 0.25, 0.25], ["Ag", "4a", 0, 0, 0], ["Fe", "4b", 0.5, 0.5, 0.5], ["Cl", "24e", 0.2623, 0, 0]], "relaxed_in": "r²SCAN+U+rVV10 (U = 2.5 eV on Fe)", "starting_structure": "a calculated one from the Alexandria database"}, "values": {"sites": {"Rb": {"Vzz_1e21_V_per_m2": -0.04, "asymmetry": 0.0, "isotope": "87Rb", "quadrupole_coupling_size_MHz": 0.13, "highest_NQR_line_MHz": 0.065}, "Ag": {"Vzz_1e21_V_per_m2": 0.103, "asymmetry": 0.0}, "Fe": {"Vzz_1e21_V_per_m2": 0.089, "asymmetry": 0.0}, "Cl": {"Vzz_1e21_V_per_m2": 14.1, "asymmetry": 0.0, "Vzz_axis": "along ⟨100⟩ (along its bonds to Ag and Fe)", "isotope": "35Cl", "quadrupole_coupling_size_MHz": 27.8, "highest_NQR_line_MHz": 13.9}}}, "ground_state": {"method": "r²SCAN+U+rVV10", "program": "dft", "energy_above_hull_meV_per_atom": 0, "magnetic_order": "antiferromagnetic"}, "notes_on_the_results": {"notes": ["Among the atoms of Cl, Vzz lies along 3 different directions.", "By Löwdin's projections, Cl's p orbital along the axis of Vzz holds 1.74 electrons, and the two across it 1.95 each on average. These counts move charge from anions to cations, so they compare only between sites with like neighbours, and to about 0.03 electron. In our tests such counts followed large changes of a gradient, but not always those of about 10%.", "The gradients are those of the magnetic state, whose order, uneven filling of the orbitals or slight distortion can give a site a gradient or an asymmetry that the structure's symmetry forbids. Where it makes a site's atoms differ, the largest is given. Vzz runs from +13.3 to +14.1 at Cl. An NQR line leaves out the hyperfine field of that order, which would split it.", "The remaining notes are on the crystal's structure and ground state.", "In its magnetic order, a distortion strains the crystal by up to 0.5% and shifts atoms by up to 0.01 Å, which is averaged out in the structure that is given."]}, "run_times": {"this_property": ["r²SCAN+U+rVV10 single point with electric field gradients (20 atoms, 72 k-points, spin-polarised): 35 s on 16 vCPUs (Intel Xeon).", "r²SCAN+U+rVV10 single point (20 atoms, 72 k-points, spin-polarised): 43 s on 16 vCPUs (Intel Xeon).", "Together these used 21 vCPU-minutes."]}}